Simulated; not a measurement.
{"formula": "La2ZrN2Se2", "space_group": "I4/mmm", "property": "pair of antisites", "of": {"defect": "La and Zr on each other's sites", "charge": 0}, "method": {"name": "r²SCAN supercell, relaxed in a fixed cell", "program": "dft", "known_error": "It wasn't checked against measurement; in our tests larger cells changed it by up to 0.52 eV, and may change it by more where the two atoms aren't neighbours or leave their sites."}, "notes": ["Only the neutral defect was calculated, though in a crystal with a gap a charged one may cost less."], "values": {"energy_to_exchange_two_nearby_atoms_eV": null}, "structure": {"cell": {"a": 4.3, "c": 15.419}, "sites": [["La", "4e", 0, 0, 0.3863], ["Zr", "2a", 0, 0, 0], ["N", "4c", 0, 0.5, 0], ["Se", "4e", 0, 0, 0.1784]], "relaxed_in": "r²SCAN", "starting_structure": "a calculated one from the Alexandria database"}, "ground_state": {"method": "r²SCAN", "program": "dft", "energy_above_hull_meV_per_atom": 39, "magnetic_order": "none"}, "notes_on_the_results": {"notes": ["Its energy isn't settled. The crystal itself has a lower form, into which the defect lets it relax. With both atoms back on their own sites, the supercell of 63 atoms relaxes to 4 meV per atom under the crystal, or 0.27 eV in all. There N has moved furthest, by 0.39 Å, and to within 0.1 Å the space group is Fmm2. In a supercell of 63 atoms that repeats every 11.9 Å, the calculation gave 3.93 eV for the exchange of La–Zr (3.51 Å). The swap is set against the supercell relaxed without it, which lies 0.27 eV under the undistorted crystal. A lone swap's energy in this crystal may be very different, so nothing here counts as a value. A learned potential (PET-OMat) finds the crystal itself ready to distort, as DFT does, so DFT started from the undistorted crystal. Other minima weren't looked for, and one may be lower.", "The remaining notes are on the crystal's structure and ground state.", "At its size, the gap in r²SCAN is typically 20 to 40% too narrow, by our tests, and can be under half the real one."]}, "run_times": {"this_property": ["The learned potential PET-OMat, relaxations of a supercell with an antisite pair (63 atoms, 1 defect position): 31 s on 16 vCPUs (AMD EPYC).", "r²SCAN relaxation in a fixed cell, 2 runs (63 atoms, 2×2×2 k-mesh): 68 s (9 steps) and 2.3 min (8 steps) on 16 vCPUs.", "r²SCAN single point, 4 runs (63 atoms): from 50 s (2×2×2 k-mesh, spin-polarised) to 2.5 min (32 k-points) on 16 vCPUs, summing to 5.6 min.", "r²SCAN single point (7 atoms, 72 k-points): 6 s on 4 vCPUs (Intel Xeon).", "Together these used 2.5 vCPU-hours.", "Its runs, timed or not, include those on the perfect crystal."]}}